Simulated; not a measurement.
{"subject": "Diffusion of one Cu adatom on two layers of pseudomorphic Ti on Ta(110)", "series": ["Adatoms on two layers of pseudomorphic Ti on Ta(110), in which the adatom changes", "Cu adatoms on Ta(110), with a pseudomorphic cap beneath them, in which the cap changes"], "substrate": "The cell has Ta₄₈Ti₃₂ and one adatom, in 11.37 × 11.37 Å at 109°, and is 24.7 Å high. It was cut from the bcc crystal (a = 3.281 Å in PBEsol), with close-packed rows along x, and its lowest 32 atoms are held. The added element's arrangement is a chosen model, begun on the sites that continue the metal's own stacking, and wasn't compared with others, such as mixed, clustered or misfitted ones. The clean slab was relaxed in each semilocal method, also from one random shake, which found nothing lower by over 0.02 eV. No other reconstruction was tried, whatever the real face does.", "method": {"PBEsol": "Plane-wave PAW in the DFT code, with a cutoff of 420 eV (the middle of a smooth one), 3 × 3 k-points centred on Γ, Gaussian smearing of 0.15 eV extrapolated to zero, and a dipole correction. Spin is collinear, with a free moment. Each site and saddle is converged to 0.03 eV/Å on DFT's own forces, and each saddle's DFT curvature along its path is negative or nearly zero, unless a doubt says otherwise. Forces had an SCF tolerance of 1e-6 eV an atom, which is looser than the default. Each energy had the default, and the program's search for lower electronic states. In a magnetic slab that search keeps the order of the slab's moments.", "r²SCAN+rVV10": "Converged in the same way at its own lattice constant (+0.4%), with a cutoff of 450 eV. Its points began at PBEsol's, and it had no search of its own for other sites or paths.", "RPBE": "Converged in the same way at its own lattice constant (+1.8%), with a cutoff of 420 eV. Its points began at PBEsol's, and it had no search of its own for other sites or paths.", "search": "The learned potential PET-MAD-S v1.6.0 and then PET-OMAD-S v1.0.0, corrected to this case's 44 PBEsol points, proposed the structures. From 8 unlike places it found 1 site and traced 2 paths between sites, and 2 exchanges with one surface atom, of which DFT followed the lowest if it came within about 0.6 eV of the hops. Every energy here is DFT's, but which sites a saddle joins, and the stability of each point in other directions, rest on that corrected potential. An exchange that DFT didn't follow can still end far below the adatom's lowest site.", "left_out": "The energies have no zero-point or thermal part, and no spin–orbit coupling. The cell is neutral, and the surface has no defects but those named."}, "known_errors": ["No measurement on a strained, capped, alloyed or partly covered metal was compared. Against 87 measured barriers on flat faces, mostly of metals, r²SCAN+rVV10's median error is 26% (0.08 eV), more often too high than too low, which misses our mark of 20%. Between cases that share an adatom or a substrate and differ by over 0.1 eV, it has the right order in 169 of 186 pairs, with a mean error of 47% of the mean difference. The measurements have errors too, and those of different laboratories sometimes differ severalfold. On the 67 that all three have, the median errors are 25% in r²SCAN+rVV10, 26% in PBEsol and 19% in RPBE.", "Against 26 measured adsorption energies of metal atoms, nearly all on metals, r²SCAN+rVV10's median error is 26% (0.53 eV; always guessing the measured median gives 15%), and it binds too strongly in 21. That misses our mark of 10%.", "A harder search from other starts, begun on another potential, was made for 24 random cases of this sort. It changed none of 31 barriers by over 0.03 eV, and 2 more had a value in only one of the searches. Rearranged structures are only met by chance, and it met one over 0.1 eV below the usual search's lowest in 1 of those cases. In one its lowest site was 1.6 eV (20%) higher.", "In 15 random cases on flat metals, two more layers with a finer k-mesh and more vacuum changed barriers by a mean of 0.01 eV (2% of their mean size) and at most 0.03 eV, and adsorption energies by a mean of 0.04 eV (1% or less of their mean size) and at most 0.14 eV. In 1 case the larger cell gave no barrier. In one more the two cells' lowest sites were unlike structures, 2.8 eV apart.", "In 11 random cases on flat metals, a wider cell changed barriers by a mean of 0.01 eV (3% of their mean size) and at most 0.07 eV, and adsorption energies by a mean of 0.04 eV (1% of their mean size) and at most 0.11 eV. In one more the two cells' lowest sites were unlike structures, 1.1 eV apart."], "meanings": "An adsorption energy is from the clean slab and the free atom, and is negative where the atom binds. A barrier for hopping is the highest saddle on the lowest route that was found from the adatom's lowest site to a copy of it, less that site's energy. A structure counts as rearranged, and not as a site, if an atom of the slab has left its place, or if the adatom lies over 2 Å below where it would touch the slab from above (by covalent radii).", "energies_eV": {"barrier for hopping, in the easiest direction": {"PBEsol": 0.246, "r²SCAN+rVV10": 0.13, "RPBE": 0.187}, "adsorption energy": {"PBEsol": -3.913, "r²SCAN+rVV10": -3.802, "RPBE": -3.108}}, "agreement_between_methods": ["The barrier for hopping spans 0.116 eV among these 3 methods, or 62% of their mean size.", "The adsorption energy spans 0.805 eV among these 3 methods, or 22% of their mean size.", "They agree on the sign of each energy that more than one of them gives."], "rates_per_second": {"about": "At 25, 100, 250 and 400 °C, for crossing one copy of that saddle from the site that its barrier counts from, by transition-state theory with no tunnelling or recrossing. Every method takes PBEsol's prefactors, which treat the adatom alone, on a held slab, as a quantum harmonic oscillator. The prefactors haven't been checked against measurements, and an error of 0.1 eV in a barrier changes a rate 49-fold at 25 °C and 5.6-fold at 400 °C.", "hopping, in the easiest direction": {"prefactor": "1.8e12, 1.8e12, 1.8e12, 1.8e12 (from vibrations of 1.9, 3.2 and 4.7 THz at the site, and 3.1 and 5.1 THz across the saddle)", "note": "The barrier is under 3 kT from 250 °C in r²SCAN+rVV10. The motion is then no longer by separate hops, and the rate is only a scale.", "PBEsol": "1.3e8, 8.6e8, 7.8e9, 2.6e10", "r²SCAN+rVV10": "1.2e10, 3.2e10, 1.0e11, 1.9e11", "RPBE": "1.3e9, 5.4e9, 2.9e10, 7.2e10", "fastest_over_slowest": "91, 37, 13, 7.4"}}, "routes_in_PBEsol": {"barrier for hopping, in the easiest direction": "Routes of this height span the whole plane. On the corrected potential one of them has 1 move, of 2.8 Å, and advances by (-2.8, 0.0) Å."}, "sites_and_saddles_in_PBEsol": {"lowest site": {"place": "a long bridge (the lattice's own site)", "nearest_neighbours_A": "2 Ti at 2.51, 1 Ti at 2.75, 1 Ti at 2.79", "height_over_the_clean_slab's_outermost_atom_A": 1.77, "most_displaced_atom_of_the_slab": "Ti, by 0.19 Å", "adatom's_Bader_charge_e": -0.72, "adatom's_Hirshfeld_moment_muB_along_the_top_layer's": 0.0, "change_in_the_work_function_eV": 0.0, "atoms_around_the_adatom_A": "Cu 0.00 0.00 0.00; Ti 1.07 1.37 -1.81; Ti -0.93 -1.47 -1.81; Ti -1.73 1.22 -1.76; Ti 1.83 -1.30 -1.67; Ti 0.40 -0.29 -3.81"}, "saddle of the hop": {"energy_over_the_lowest_site_eV": 0.246, "place": "a short bridge", "nearest_neighbours_A": "2 Ti at 2.44", "height_over_the_clean_slab's_outermost_atom_A": 1.88, "most_displaced_atom_of_the_slab": "Ti, by 0.26 Å", "adatom's_Hirshfeld_moment_muB_along_the_top_layer's": 0.0, "change_in_the_work_function_eV": -0.05, "adatom's_rough_share_of_the_motion_along_the_path": 0.96, "atoms_around_the_adatom_A": "Cu 0.00 0.00 0.00; Ti 0.62 -1.28 -1.98; Ti -0.52 1.40 -1.93; Ti -2.14 -1.10 -1.75; Ti 2.24 1.36 -1.73; Ti -3.31 1.52 -1.81; Ti 3.43 -1.21 -1.87; Ti -0.96 -0.21 -4.00"}}, "clean_surface": {"work_function_eV": {"PBEsol": 4.32, "r²SCAN+rVV10": 4.11, "RPBE": 3.97}, "top_layer's_d_band_centre_from_the_Fermi_level_eV": {"PBEsol": {"Ti": 1.23}}, "largest_Hirshfeld_moment_of_an_atom_muB": {"PBEsol": 0.16, "r²SCAN+rVV10": 1.31, "RPBE": 0.81}}, "free_atom": {"moment_muB": {"PBEsol": 1.0, "r²SCAN+rVV10": 1.0, "RPBE": 1.0}}, "run_times": ["r²SCAN+rVV10 relaxation of a bulk metal in the DFT code (1 atoms): 12 s on 8 vCPUs (AMD EPYC).", "r²SCAN+rVV10 relaxation of a clean slab (80 atoms): 3,222 s on 16 vCPUs (AMD EPYC).", "PBEsol relaxation of a bulk metal in the DFT code (1 atoms): 8 s on 8 vCPUs (AMD EPYC).", "PBEsol relaxation of a clean slab, 2 runs (80 atoms): 653 to 3,130 s each on 16 vCPUs (AMD EPYC, Intel Xeon).", "search for sites and paths on the learned potential PET-MAD-S v1.6.0 (81 atoms): 4,883 s on 8 vCPUs (AMD EPYC).", "PBEsol single points that steer the search in the DFT code, 19 runs (81 atoms): 301 to 2,399 s each on 16 vCPUs (AMD EPYC, AMD EPYC 9755, AMD EPYC 9R45, Intel Xeon, Intel Xeon 6975P-C).", "search for sites and paths on the learned potential PET-OMAD-S v1.0.0, corrected to the DFT points so far (81 atoms): 563 s on 16 vCPUs (AMD EPYC).", "search for sites and paths on the learned potential PET-OMAD-S v1.0.0, corrected to the DFT points so far, 3 runs (81 atoms): 181 to 524 s each on 8 vCPUs (AMD EPYC).", "PBEsol points that settle a minimum, and its search for lower states, in the DFT code (81 atoms): 6,316 s on 16 vCPUs (AMD EPYC 9755).", "PBEsol points that settle a saddle, and its search for lower states, in the DFT code (81 atoms): 82 s on one H100.", "PBEsol single point of a clean slab, with the search for lower states, in the DFT code (80 atoms): 2,446 s on 16 vCPUs (Intel Xeon 6975P-C).", "PBEsol states of a free atom in the DFT code (1 atoms): 11 s on 8 vCPUs (AMD EPYC).", "PBEsol single points for the adatom's vibrations in the DFT code (81 atoms): 484 s on 16 vCPUs (AMD EPYC).", "PBEsol single points for the adatom's vibrations in the DFT code (81 atoms): 27 s on one H100.", "r²SCAN+rVV10 single point of a clean slab, with the search for lower states, in the DFT code (80 atoms): 1,212 s on 16 vCPUs (AMD EPYC).", "r²SCAN+rVV10 states of a free atom in the DFT code (1 atoms): 31 s on 8 vCPUs (AMD EPYC).", "r²SCAN+rVV10 points that settle a minimum, and its search for lower states, in the DFT code (81 atoms): 2,284 s on 16 vCPUs (AMD EPYC).", "r²SCAN+rVV10 points that settle a saddle, and its search for lower states, in the DFT code (81 atoms): 105 s on one H100.", "RPBE relaxation of a bulk metal in the DFT code (1 atoms): 9 s on 8 vCPUs (AMD EPYC).", "RPBE relaxation of a clean slab, 2 runs (80 atoms): 335 to 713 s each on 16 vCPUs (AMD EPYC).", "RPBE single point of a clean slab, with the search for lower states, in the DFT code (80 atoms): 927 s on 16 vCPUs (Intel Xeon).", "RPBE states of a free atom in the DFT code (1 atoms): 11 s on 8 vCPUs (AMD EPYC).", "RPBE points that settle a minimum, and its search for lower states, in the DFT code (81 atoms): 2,905 s on 16 vCPUs (AMD EPYC 9755).", "RPBE points that settle a saddle, and its search for lower states, in the DFT code (81 atoms): 79 s on one H100."]}